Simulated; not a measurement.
{"formula": "SbTe2", "space_group": "P-3m1", "property": "plasma frequency and Fermi velocity", "method": {"name": "r²SCAN+rVV10", "program": "The DFT code and BoltzTraP2 26.3.1", "known_error": "In our tests on 28 metals, its plasma frequencies missed the measured ones by 13% in the median and were mostly too high, most of all in the magnets Fe and FeSn, at 1.7 and 2.6 times the measured."}, "notes": ["BoltzTraP2 interpolated the bands from 244 irreducible k-points. The sums over the Fermi surface are at 300 K, without spin–orbit coupling. The plasma frequency is Drude's, unscreened. All electrons are taken to have one mean free path λ, which isn't calculated. Correlations that make electrons heavier are left out."], "values": {"plasma_frequency_eV": 4.89, "rms_fermi_velocity_1e5_m_per_s": 6.37, "resistivity_times_mean_free_path_1e-16_ohm_m2": 14.7, "lowest_plasma_frequency_eV": 4.87, "highest_plasma_frequency_eV": 4.93, "resistivity_times_mean_free_path_along_best_axis_1e-16_ohm_m2": 13.4, "resistivity_times_mean_free_path_along_worst_axis_1e-16_ohm_m2": 15.4}, "structure": {"cell": {"a": 4.123, "c": 6.481}, "sites": [["Sb", "1a", 0, 0, 0], ["Te", "2d", "1/3", "2/3", 0.2857]], "relaxed_in": "r²SCAN+rVV10", "starting_structure": "a calculated one from the Materials Project"}, "ground_state": {"method": "r²SCAN+rVV10", "program": "dft", "energy_above_hull_meV_per_atom": 64, "magnetic_order": "none"}, "notes_on_the_results": {"notes": ["The plasma frequency is 4.87 eV in the ab plane and 4.93 along c, with a root mean square of 4.89. On their own k-mesh, these sums have 0.72 states per eV and atom at the Fermi level.", "The resistivity times λ is 15.4 × 10⁻¹⁶ Ω m² in the ab plane and 13.4 along c, with a harmonic mean of 14.7."]}, "run_times": {"this_property": ["r²SCAN+rVV10 single point with band energies, 3 runs (3 atoms, 576 k-points): from 8 s (bands at 244 k-points) to 10 s (bands at 320 k-points) on 4 vCPUs (AMD EPYC), summing to 27 s.", "BoltzTraP2, band interpolation and Boltzmann transport, 2 runs (3 atoms, 3 bands): 10 s (244 irreducible k-points) and 11 s (94 irreducible k-points) on 4 vCPUs (AMD EPYC).", "Together these used 3.2 vCPU-minutes."]}}